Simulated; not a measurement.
{"formula": "C14H13N3O4S2", "space_group": "P-1", "property": "relaxed structure and formation energy", "method": {"name": "r²SCAN+rVV10", "program": "dft", "known_error": "On molecular and organic crystals with hydrogen in our tests, none with a Hubbard U, it put 14 formation energies 0.1 eV per atom below their measured enthalpies, and made volumes 5% too small, on average. Its competing phases and elements may have used any of our builds. Put on one zero, their energies agreed within 0.13 meV per atom in nine of ten, but about one magnetic run in fifty ended in another state."}, "notes": ["The hull is built from a list of measured and predicted phases of these elements, in the same method. Most of those were relaxed by a learned potential and then loosely by DFT, which in a few left the potential's cell as it was.", "The formation energy leaves out zero-point energy, which matters with so much hydrogen, and in our tests those of compounds rich in N–H bonds lay 0.06 to 0.19 eV per atom below their measured enthalpies.", "The cohesive energy is relative to free atoms, and not to free molecules.", "An organic compound can lie far above the hull and still keep, since its bonds change only over high barriers.", "The groups are judged by their atoms' distances, and leave out bonds to metals.", "A label such as C1 counts that element's sites, in the structure's order.", "The formation energy is relative to graphite, H₂ molecules, O₂ molecules, N₂ molecules and orthorhombic S₈.", "Our list of phases has no other structure of this formula, so none was compared.", "In a crystal of molecules, the gap in r²SCAN+rVV10 was typically 35 to 45% narrower than by G₀W₀ in our tests."], "structure": {"cell": {"a": 6.738, "b": 7.971, "c": 13.423, "alpha": 86.7, "beta": 89.4, "gamma": 76.07}, "sites": [["C", "2i", 0.0482, 0.414, 0.2594], ["C", "2i", 0.0366, 0.423, 0.7953], ["C", "2i", 0.1423, 0.2706, 0.2089], ["C", "2i", 0.176, 0.6226, 0.6003], ["C", "2i", 0.1949, 0.1179, 0.7834], ["C", "2i", 0.2256, 0.1022, 0.26], ["C", "2i", 0.2559, 0.0868, 0.3638], ["C", "2i", 0.272, 0.9512, 0.2077], ["C", "2i", 0.3087, 0.853, 0.8876], ["C", "2i", 0.3193, 0.9278, 0.4156], ["C", "2i", 0.3267, 0.8388, 0.787], ["C", "2i", 0.3403, 0.7915, 0.2588], ["C", "2i", 0.3613, 0.7789, 0.3623], ["C", "2i", 0.365, 0.7134, 0.9677], ["H", "2i", 0.0868, 0.3952, 0.0858], ["H", "2i", 0.1124, 0.2935, 0.6659], ["H", "2i", 0.1916, 0.752, 0.6153], ["H", "2i", 0.1926, 0.6018, 0.5212], ["H", "2i", 0.2515, 0.9613, 0.1276], ["H", "2i", 0.2351, 0.7059, 0.0159], ["H", "2i", 0.2939, 0.5266, 0.6409], ["H", "2i", 0.3363, 0.9217, 0.496], ["H", "2i", 0.3754, 0.6747, 0.2176], ["H", "2i", 0.3915, 0.7187, 0.7523], ["H", "2i", 0.4112, 0.6534, 0.4014], ["H", "2i", 0.4154, 0.5895, 0.9333], ["H", "2i", 0.4906, 0.7308, 0.0139], ["O", "2i", 0.0356, 0.4103, 0.889], ["O", "2i", 0.1611, 0.2759, 0.1106], ["O", "2i", 0.1646, 0.2516, 0.5267], ["O", "2i", 0.3952, 0.3525, 0.4046], ["N", "2i", 0.0237, 0.4048, 0.3654], ["N", "2i", 0.1181, 0.283, 0.742], ["N", "2i", 0.2617, 0.9871, 0.7279], ["S", "2i", 0.2062, 0.0673, 0.9114], ["S", "2i", 0.2225, 0.2795, 0.4249]], "relaxed_in": "r²SCAN+rVV10", "before_relaxation": {"source": "a measured one from the Crystallography Open Database", "space_group": "P-1", "cell": {"a": 6.996, "b": 8.106, "c": 13.602, "alpha": 85.68, "beta": 88.36, "gamma": 74.88}, "sites": [["C", "2i", 0.0402, 0.4123, 0.2584], ["C", "2i", 0.0403, 0.4243, 0.796], ["C", "2i", 0.1338, 0.271, 0.2107], ["C", "2i", 0.1756, 0.6294, 0.6011], ["C", "2i", 0.196, 0.1212, 0.7847], ["C", "2i", 0.2185, 0.1049, 0.263], ["C", "2i", 0.2525, 0.0928, 0.3646], ["C", "2i", 0.2638, 0.9549, 0.2142], ["C", "2i", 0.3103, 0.859, 0.8862], ["C", "2i", 0.3206, 0.9368, 0.4171], ["C", "2i", 0.3293, 0.8468, 0.7884], ["C", "2i", 0.3357, 0.7991, 0.2664], ["C", "2i", 0.3624, 0.789, 0.3672], ["C", "2i", 0.3674, 0.7202, 0.9664], ["H", "2i", 0.092, 0.378, 0.088], ["H", "2i", 0.111, 0.293, 0.685], ["H", "2i", 0.182, 0.746, 0.614], ["H", "2i", 0.188, 0.619, 0.532], ["H", "2i", 0.246, 0.962, 0.147], ["H", "2i", 0.262, 0.714, 0.009], ["H", "2i", 0.278, 0.548, 0.638], ["H", "2i", 0.338, 0.938, 0.484], ["H", "2i", 0.363, 0.695, 0.232], ["H", "2i", 0.382, 0.738, 0.759], ["H", "2i", 0.415, 0.676, 0.405], ["H", "2i", 0.424, 0.619, 0.937], ["H", "2i", 0.467, 0.735, 0.006], ["O", "2i", 0.0384, 0.4114, 0.8879], ["O", "2i", 0.156, 0.2723, 0.1128], ["O", "2i", 0.1594, 0.26, 0.5226], ["O", "2i", 0.3715, 0.3612, 0.3976], ["N", "2i", 0.0149, 0.4034, 0.364], ["N", "2i", 0.1185, 0.2868, 0.7435], ["N", "2i", 0.2629, 0.9956, 0.7292], ["S", "2i", 0.2068, 0.0695, 0.9103], ["S", "2i", 0.2113, 0.2858, 0.4216]]}}, "values": {"formation_energy_eV_per_atom": -0.21, "energy_above_hull_meV_per_atom": 244, "cohesive_energy_eV_per_atom": 4.94, "band_gap_eV": 2.14, "gap_is_direct": false, "least_direct_gap_eV": 2.25, "density_g_per_cm3": 1.67, "volume_Å3_per_atom": 9.7, "magnetic_order": "none", "covalent_groups_of_non_metals_per_formula_unit": {"C14H13N3O4S2": 1}, "dimensions_of_bonding": 0, "is_polar": false, "nearest_neighbours_Å": {"H–O": 1.0, "H–N": 1.02, "C–H": 1.08, "C–O": 1.26, "C–N": 1.3, "C–C": 1.36, "O–S": 1.44, "C–S": 1.73}, "neighbours": {"C1": "2 C at 1.38 and 1.45 Å and 1 N at 1.43 Å", "C2": "1 O at 1.26 Å, 1 N at 1.36 Å and 1 C at 1.45 Å", "C3": "1 O at 1.32 Å and 2 C at 1.38 and 1.46 Å", "C4": "3 H (1 at 1.08 and 2 at 1.09 Å) and 1 N at 1.48 Å", "C5": "2 N at 1.30 and 1.38 Å (122° apart) and 1 S at 1.74 Å", "C6": "3 C (2 at 1.40 and 1 at 1.46 Å)", "C7 and C9": "2 C at 1.36 to 1.49 Å (122 to 128° apart) and 1 S at 1.73 to 1.75 Å", "C8, C10, C12 and C13": "1 H at 1.08 to 1.09 Å and 2 C at 1.38 to 1.40 Å (C–C–C 119 to 121°)", "C11": "1 H at 1.08 Å, 1 C at 1.36 Å and 1 N at 1.37 Å (C–C–N 117°)", "C14": "3 H at 1.09 Å and 1 C at 1.49 Å", "H1": "1 O at 1.00 Å, facing 1 O at 1.62 Å (O–H···O 149°)", "H2": "1 N at 1.02 Å, facing 1 O at 1.93 Å (N–H···O 163°)", "H3, H4, H5, H6, H7, H8, H9, H10, H11, H12 and H13": "1 C at 1.08 to 1.09 Å", "O1": "1 C at 1.26 Å", "O2": "1 H at 1.00 Å and 1 C at 1.32 Å", "O3 and O4": "1 S at 1.44 Å", "N1": "2 C at 1.43 and 1.48 Å (115° apart) and 1 S at 1.65 Å", "N2": "1 H at 1.02 Å and 2 C at 1.36 and 1.38 Å (C–N–C 124°)", "N3": "2 C at 1.30 and 1.37 Å (110° apart)", "S1": "2 C at 1.73 and 1.74 Å (89° apart)", "S2": "2 O at 1.44 Å (119° apart), 1 N at 1.65 Å and 1 C at 1.75 Å"}, "lowest_mixture_of_other_formulas": [{"formula": "C", "share_of_atoms": 0.375}, {"formula": "(NH4)2CO3·H2O", "space_group": "Pnma", "share_of_atoms": 0.236, "formation_energy_eV_per_atom": -0.855, "structure_is_from": "OQMD"}, {"formula": "(NH4)2SO4", "space_group": "Pna2_1", "share_of_atoms": 0.208, "formation_energy_eV_per_atom": -0.92, "structure_is_from": "the Materials Project"}, {"formula": "(NH4)2S5", "space_group": "P2_1/c", "share_of_atoms": 0.104, "formation_energy_eV_per_atom": -0.3, "structure_is_from": "the Materials Project"}, {"formula": "(NH4)2S", "space_group": "Fm-3m", "share_of_atoms": 0.076, "formation_energy_eV_per_atom": -0.377, "structure_is_from": "OQMD"}], "energy_above_that_mixture_meV_per_atom": 244}, "measured": ["Measured at an unlisted temperature: a = 6.996 Å, b = 8.106 Å, c = 13.602 Å, α = 85.68°, β = 88.36° and γ = 74.88° (Fabiola et al., Acta Crystallographica C, 1998; COD 2008040). The relaxed volume is 5.9% smaller. In the measured cell, the relaxed fractional coordinates put every atom but H within 0.19 Å of its measured place, and every H within 0.27 Å. A measured place of H is often rough, above all where it was found with X-rays, which hardly see H and put it too near the atom that it is bonded to."], "notes_on_the_results": {"notes": ["DFT reaches this structure both by itself and after a learned potential has taken the relaxation's first steps. No distortion of lower symmetry was looked for, except any that an order of spins or orbitals brings, so the crystal may be unstable against one.", "Its volume ends 6% smaller than in the measured structure from which it began. The calculation leaves out thermal and zero-point expansion.", "The strongest bonds, judged by their lengths, form separate C₁₄H₁₃O₄N₃S₂ groups, and the shortest contact between those is H–O at 1.93 Å. Between atoms other than H it is O–N at 2.92 Å.", "No moments survive from a start with parallel spins.", "The band gap is indirect, from the zone-boundary point k = (0, 0.5, 0) to the zone-boundary point k = (0.5, 0, 0). The least direct gap lies at the zone-boundary point k = (0, 0.5, 0.5). Here k is in the reciprocal axes of the conventional cell."]}, "run_times": {"relaxation_and_ground_state": ["The learned potential PET-MAD, first guess at the structure, which DFT may not use (72 atoms): 34 s on 4 vCPUs (Intel Xeon).", "r²SCAN+rVV10 single point, 2 runs (72 atoms, 18 k-points, spin-polarised): 13 to 15 s each on 16 vCPUs (AMD EPYC).", "r²SCAN+rVV10 relaxation, 5 runs (72 atoms): from 10 s (18 k-points, 2 steps) to 42 s (18 k-points, 15 steps) on 16 vCPUs (AMD EPYC), summing to 1.9 min.", "r²SCAN+rVV10 single point with band energies, 2 runs (72 atoms, 18 k-points): 13 s (bands at 36 k-points) and 20 s (bands at 60 k-points) on 16 vCPUs (AMD EPYC).", "Together these used 49 vCPU-minutes."]}}